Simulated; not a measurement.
{"formula": "LaRh", "space_group": "Cmcm", "property": "relaxed structure and ground state", "method": {"name": "r²SCANh", "program": "dft", "in_general": "The crystal is relaxed with density functional theory in a plane-wave PAW code, using r²SCANh, a hybrid of r²SCAN with a tenth of exact exchange, with spin. DFT starts from a learned potential's guess (PET-MAD or PET-OMat) where that lies near the starting structure, and from the starting structure too where the guess goes far. A few collinear magnetic orders are tried wherever a moment survives, and the relaxation keeps the starting symmetry unless such an order lowers it. All this is at 0 K, for perfectly ordered crystals, without zero-point energy, spin–orbit coupling, a Hubbard U or long-range dispersion forces. Here r²SCAN relaxes each crystal first and searches its magnetic orders. r²SCANh then relaxes it again on a coarser k-mesh, and its energy is corrected to the usual mesh by the change that r²SCAN shows between the two. That leaves an error of about 2 meV per atom in an insulator, and up to 20 in a metal. Where both functionals give a crystal no moments and a gap of over 0.15 eV, and r²SCAN shows that the coarser mesh displaces its structure, that is corrected in the same way."}, "notes": ["r²SCANh began from r²SCAN's result, and ran on a coarser k-mesh. Its energy is corrected to the usual mesh by the change that r²SCAN shows between the two, which in a metal leaves it uncertain by 5 to 20 meV per atom."], "structure": {"cell": {"a": 3.977, "b": 11.499, "c": 4.125}, "sites": [["La", "4c", 0, 0.1386, 0.25], ["Rh", "4c", 0, 0.4113, 0.25]], "relaxed_in": "r²SCANh", "starting_structure": "a calculated one from the Materials Project", "before_relaxation": {"space_group": "Cmcm", "cell": {"a": 3.965, "b": 11.485, "c": 4.148}, "sites": [["La", "4c", 0, 0.1386, 0.25], ["Rh", "4c", 0, 0.4116, 0.25]]}}, "values": {"volume_Å3_per_atom": 23.58, "density_g_per_cm3": 8.51, "formation_energy_eV_per_atom": -0.85, "band_gap_eV": 0.0, "magnetic_order": "none"}, "notes_on_the_results": {"notes": ["Relaxed LaRh: space group Cmcm, 4 atoms in the primitive cell, 23.58 Å³ per atom, 8.51 g/cm³", "Neighbours: La has 7 Rh (4 at 2.92, 1 at 3.14 and 2 at 3.28 Å) and 8 La (2 at 3.80, 4 at 3.84 and 2 at 3.98 Å). Rh has 2 Rh at 2.90 Å and 7 La (4 at 2.92, 1 at 3.14 and 2 at 3.28 Å).", "Formation energy: −0.850 eV per atom, from double hcp La (space group P6_3/mmc) and fcc Rh (space group Fm-3m).", "Magnetism: no moments. No lower state with moments came from a search in r²SCAN, or from a start with high spins in r²SCANh.", "r²SCAN had relaxed the crystal to 23.62 Å³ per atom.", "Band gap (r²SCANh): none, so it is a metal."]}, "run_times": {"this_calculation": ["r²SCAN single point, 6 runs (4 atoms): from 4 s (288 k-points) to 13 s (2,304 k-points) on 4 vCPUs (AMD EPYC), summing to 49 s.", "r²SCAN relaxation (4 atoms, 400 k-points, 7 steps): 17 s on 4 vCPUs (AMD EPYC).", "r²SCAN relaxation (4 atoms, 2,304 k-points, 6 steps): 17 s on 16 vCPUs (AMD EPYC).", "r²SCANh single point, 3 runs (4 atoms, 288 k-points): from 72 s to 2.4 min (spin-polarised) on 16 vCPUs (AMD EPYC), summing to 5.4 min.", "r²SCANh relaxation (4 atoms, 288 k-points, 4 steps): 3.0 min on 16 vCPUs (AMD EPYC).", "Together these used 2.4 vCPU-hours."]}}